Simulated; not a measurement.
{"formula": "Mg2OSe", "space_group": "Pmmn", "property": "Seebeck coefficient against doping and temperature", "of": {"carriers": "electrons"}, "method": {"name": "Boltzmann equation at a constant relaxation time, on r²SCAN's bands with spin–orbit coupling", "program": "The DFT code and BoltzTraP2 26.3.1", "known_error": "In our only tests with gaps over 1 eV in r²SCAN, on three oxides and TiCoSb, whose gaps reach 2.2 eV, it fell short of all 14 measured coefficients, typically by a third. Our checks add no k-points between the lines that a note describes, so a value can occasionally be off by several times what they show, above all where many bands cross near an edge, as in a supercell."}, "notes": ["Each mass is that of one parabolic band with as many electrons and the same conductivity or Seebeck coefficient.", "The values without an axis are for grains of all orientations side by side.", "While one sign of carrier conducts, the coefficient depends on how the relaxation time changes with energy, and not on its length. The second set of values has scattering in proportion to the density of states, which in doped crystals missed measurements by more, nearly always falling short, and sometimes had the wrong sign.", "Doping only moves the Fermi level in the static crystal's bands, which is crude at 10²¹ per cm³. Phonon drag and polarons are left out, and whether the crystal can be so doped or so heated isn't calculated.", "The remaining notes are on the crystal's structure and ground state.", "The gap in r²SCAN is typically 20 to 30% too narrow, by our tests."], "caution": "Some of these results are doubtful; see the notes after them.", "structure": {"origin_choice": 2, "cell": {"a": 3.684, "b": 4.047, "c": 8.092}, "sites": [["Mg", "2a", 0.25, 0.25, 0.1697], ["Mg", "2b", 0.25, 0.75, 0.4538], ["O", "2a", 0.25, 0.25, 0.4237], ["Se", "2a", 0.25, 0.25, 0.8339]], "relaxed_in": "r²SCAN", "starting_structure": "a calculated one from the Alexandria database"}, "values": {"net_doping_per_cm3": [1e+18, 1e+19, 1e+20, 1e+21], "seebeck_coefficient_microvolt_per_K": {"300 K": [-328, -155, -75, null], "600 K": [-463, -277, -142, -64], "900 K": [-557, -364, -201, -91]}, "seebeck_coefficient_with_scattering_by_density_of_states_microvolt_per_K": {"300 K": [-267, -89, -29, null], "600 K": [-360, -172, -52, -25], "900 K": [-432, -240, -88, -36]}, "seebeck_coefficient_by_axis_microvolt_per_K": {"a": {"300 K": [-319, -141, -62, null], "600 K": [-436, -250, -128, -68], "900 K": [-533, -342, -191, -97]}, "b": {"300 K": [-338, -168, -79, null], "600 K": [-478, -291, -147, -64], "900 K": [-568, -374, -205, -91]}, "c": {"300 K": [-322, -152, -78, null], "600 K": [-464, -280, -147, -60], "900 K": [-561, -368, -205, -85]}}, "conductivity_over_relaxation_time_1e18_per_ohm_m_s": {"300 K": [0.1, 0.99, 8.0, null], "600 K": [0.09, 0.88, 7.8, 62], "900 K": [0.081, 0.8, 7.4, 61]}, "conductivity_over_relaxation_time_by_axis_1e18_per_ohm_m_s": {"a": {"300 K": [0.11, 0.99, 5.7, null], "600 K": [0.081, 0.76, 5.5, 43], "900 K": [0.064, 0.62, 5.2, 42]}, "b": {"300 K": [0.14, 1.3, 13, null], "600 K": [0.13, 1.3, 13, 100], "900 K": [0.13, 1.2, 12, 99]}, "c": {"300 K": [0.069, 0.63, 5.3, null], "600 K": [0.059, 0.57, 5.2, 43], "900 K": [0.054, 0.53, 5.0, 42]}}, "fermi_level_above_the_conduction_band_bottom_eV": {"300 K": [-0.03, 0.05, 0.2, null], "600 K": [-0.13, 0.0, 0.17, 0.49], "900 K": [-0.27, -0.08, 0.14, 0.48]}, "conductivity_mass_in_electron_masses": {"300 K": [0.27, 0.29, 0.35, null], "600 K": [0.31, 0.32, 0.36, 0.45], "900 K": [0.35, 0.35, 0.38, 0.46]}, "seebeck_mass_in_electron_masses": {"300 K": [0.27, 0.3, 0.55, null], "600 K": [0.39, 0.42, 0.61, 1.1], "900 K": [0.55, 0.56, 0.7, 1.1]}, "highest_power_factor_over_relaxation_time_1e10_W_per_m_K2_s": {"300 K": 7.3, "600 K": 26, "900 K": 50}, "doping_at_that_power_factor_per_cm3": {"300 K": 7e+20, "600 K": 8e+20, "900 K": 8e+20}, "seebeck_coefficient_at_that_power_factor_microvolt_per_K": {"300 K": -41, "600 K": -73, "900 K": -99}, "with_a_coefficient_of_at_least_100_microvolt_per_K": {"highest_power_factor_over_relaxation_time_1e10_W_per_m_K2_s": {"300 K": 3.5, "600 K": 22, "900 K": 50}, "doping_at_that_power_factor_per_cm3": {"300 K": 4e+19, "600 K": 3e+20, "900 K": 8e+20}, "seebeck_coefficient_at_that_power_factor_microvolt_per_K": {"300 K": -100, "600 K": -100, "900 K": -101}}, "gap_of_these_bands_eV": 3.33}, "ground_state": {"method": "r²SCAN", "program": "dft", "energy_above_hull_meV_per_atom": 71, "magnetic_order": "none"}, "notes_on_the_results": {"notes": ["The bands have a gap of 3.33 eV, against a gap of 3.35 eV without spin–orbit coupling.", "Within 0.3 eV of their bottom, the conduction bands have minima at Γ (one valley) and at Γ (one valley, 0.12 eV higher).", "The sums count the calculated bands' states within 1.2 eV of the band edges, with BoltzTraP2's limit on the Fermi function's argument (fd._FD_XMAX) set to 60. For the second set, our script finds the mean squared velocity at each energy in bins of 0.005 meV, on up to eight randomly shifted k-meshes.", "BoltzTraP2 interpolated the bands from 630 k-points that symmetry leaves distinct, and misses further points near the edges by about 1 meV. The crystal's lattice planes lie up to 8.1 Å apart, so each k-point near a band edge was put on a line of 16 across the zone, at right angles to those planes. As a check, the sums were repeated with lines of half as many, and with a Fourier series that is smoother from one line to the next, each time with other random shifts. That changes the given tables of Seebeck coefficients and conductivities by 1% or less, with a coefficient's size taken as at least 86 μV/K and at most 500.", "A null Seebeck coefficient at one doping is where the Fermi level would lie over 0.5 eV beyond the gap, which wasn't calculated.", "The highest power factor is sought among the dopings of 10¹⁷ to 10²¹ per cm³ that give the coefficient the carriers' own sign, and leave the Fermi level within 0.5 eV of the gap. At 300, 600 and 900 K its coefficient is under 100 μV/K in size, so the carriers' own conduction of heat would leave a poor thermoelectric."]}, "run_times": {"this_property": ["r²SCAN+SOC single point with band energies, 3 runs (8 atoms, 72 k-points): from 10 s (bands at 69 k-points) to 18 s (bands at 128 k-points) on 16 vCPUs (AMD EPYC), summing to 43 s.", "r²SCAN+SOC single point with band energies, 2 runs (8 atoms, 72 k-points, bands at 131 k-points): 35 to 37 s each on 4 vCPUs (Intel Xeon).", "BoltzTraP2, band interpolation and Boltzmann transport, 3 runs (8 atoms, 6 bands): from 11 s (630 irreducible k-points) to 21 s (477 irreducible k-points) on 4 vCPUs (Intel Xeon), summing to 52 s.", "BoltzTraP2, band interpolation and search for valleys (8 atoms, 6 bands, 374 irreducible k-points): 4 s on 4 vCPUs (AMD EPYC).", "Together these used 20 vCPU-minutes."]}}